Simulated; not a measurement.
{"formula": "Ca4RuSn", "space_group": "C2/c", "property": "Bader charges", "method": {"name": "r²SCAN, with Bader's analysis of the density", "program": "our DFT code", "known_error": "In our tests on over 100 crystals, our DFT code's and VASP's mean charges of an element differed by 0.01 e in the median, and by about 0.3 e at most, in perchlorates, where our DFT code's match a calculation with all the electrons."}, "notes": ["A Bader charge is not an oxidation state: in a salt it's usually smaller, and in an alloy it also counts how the atoms share the space.", "Our own script averages the atoms' charges, and gives any maximum of the density on a bond between two like atoms of a non-metal or metalloid to those atoms.", "Electrons between the atoms, as in an electride, count as an atom's unless the density has a maximum there.", "The values leave out spin–orbit coupling.", "The remaining notes are on the crystal's structure and ground state.", "The magnetic orders were compared without spin–orbit coupling, which is strong on Ru, and can change which is lowest.", "r²SCAN can give a metal moments that are too large, or that the real one lacks, and can choose the wrong order."], "caution": "The crystal's structure or ground state is in some doubt; see the notes after the results.", "structure": {"cell": {"a": 9.194, "b": 14.344, "c": 5.675, "beta": 110.07}, "sites": [["Ca", "8f", 0.1183, 0.1683, 0.0626], ["Ca", "8f", 0.2044, 0.4331, 0.3462], ["Ru", "4e", 0, 0.002, 0.25], ["Sn", "4e", 0, 0.6353, 0.25]], "relaxed_in": "r²SCAN", "starting_structure": "a calculated one from the Alexandria database"}, "values": {"mean_charges_e": {"Ca": 1.22, "Ru": -2.23, "Sn": -2.66}, "mean_basin_volumes_Å3": {"Ca": 17.7, "Ru": 40.3, "Sn": 64.8}}, "ground_state": {"method": "r²SCAN", "program": "our DFT code", "energy_above_hull_meV_per_atom": 90, "magnetic_order": "ferromagnetic", "kind_of_order_is_decided_in_this_method": false}, "notes_on_the_results": {"notes": ["The remaining notes are on the crystal's structure and ground state.", "In the search of magnetic orders, one start lost its moments as it relaxed, and ended about 29 meV per atom below the ground state that is given, in another structure. So the crystal has a lower form."]}, "run_times": {"this_property": ["Our DFT code, r²SCAN single point with Bader charges (12 atoms, 324 k-points, spin-polarised): 70 s on 16 vCPUs (AMD EPYC)."]}}